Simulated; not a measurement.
{"formula": "CH5N5O6PbS", "space_group": "P-1", "property": "Bader charges", "method": {"name": "r²SCAN+rVV10, with Bader's analysis of the density", "program": "our DFT code", "known_error": "In our tests on over 100 crystals, our DFT code's and VASP's mean charges of an element differed by 0.01 e in the median, and by about 0.3 e at most, in perchlorates, where our DFT code's match a calculation with all the electrons."}, "notes": ["Sites are numbered by element in the order of the structure's list, and are given only where an element's atoms differ by 0.05 e or more.", "A Bader charge is not an oxidation state: in a salt it's usually smaller, and in an alloy it also counts how the atoms share the space.", "Our own script averages the atoms' charges, and gives any maximum of the density on a bond between two like atoms of a non-metal or metalloid to those atoms.", "The values leave out spin–orbit coupling.", "The remaining notes are on the crystal's structure and ground state.", "The gap in r²SCAN+rVV10 is typically 20 to 30% too narrow, by our tests."], "values": {"mean_charges_e": {"Pb": 1.38, "C": 1.01, "N": -0.24, "H": 0.48, "S": -0.12, "O": -0.58}, "charges_of_unlike_sites_e": {"N1": -0.75, "N2": -0.92, "N3": -1.29, "N4": 0.88, "N5": 0.89, "O1": -0.58, "O2": -0.59, "O3": -0.61, "O4": -0.52, "O5": -0.6, "O6": -0.55}, "mean_basin_volumes_Å3": {"Pb": 23.6, "C": 6.7, "N": 10.1, "H": 2.9, "S": 30.3, "O": 14.9}}, "structure": {"cell": {"a": 5.226, "b": 7.063, "c": 12.339, "alpha": 75.2, "beta": 89.13, "gamma": 79.36}, "sites": [["Pb", "2i", 0.1538, 0.5018, 0.3141], ["C", "2i", -0.0023, 0.7892, 0.8519], ["N", "2i", 0.0047, 0.1658, 0.3464], ["N", "2i", 0.086, 0.8691, 0.7515], ["N", "2i", 0.0968, 0.8256, 0.9408], ["N", "2i", 0.3868, 0.2018, 0.551], ["N", "2i", 0.3925, 0.2952, 0.8106], ["H", "2i", 0.043, 0.7584, 0.0177], ["H", "2i", 0.1465, 0.8258, 0.6008], ["H", "2i", 0.1513, 0.05, 0.3824], ["H", "2i", 0.2254, 0.9187, 0.9336], ["H", "2i", 0.225, 0.9552, 0.7436], ["S", "2i", 0.2411, 0.3524, 0.1302], ["O", "2i", 0.1437, 0.2541, 0.546], ["O", "2i", 0.2023, 0.2128, 0.8422], ["O", "2i", 0.3511, 0.4601, 0.7353], ["O", "2i", 0.3844, 0.779, 0.1512], ["O", "2i", 0.4865, 0.7491, 0.5368], ["O", "2i", 0.5029, 0.1032, 0.6406]], "relaxed_in": "r²SCAN+rVV10", "starting_structure": "a calculated one from the Materials Cloud three-dimensional crystals database, as copied in the data set Massive Atomic Diversity"}, "ground_state": {"method": "r²SCAN+rVV10", "program": "our DFT code", "energy_above_hull_meV_per_atom": 519, "magnetic_order": "none"}, "run_times": {"this_property": ["Our DFT code, r²SCAN+rVV10 single point with Bader charges (38 atoms, 105 k-points): 31 s on 16 vCPUs (AMD EPYC)."]}}